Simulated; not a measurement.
{"formula": "BaCoF4", "space_group": "Cmc2_1", "property": "relaxed structure and ground state", "method": {"name": "PBE0", "program": "dft", "in_general": "The crystal is relaxed with density functional theory in a plane-wave PAW code, using PBE0, a hybrid functional with a quarter of exact exchange, with spin. DFT starts from a learned potential's guess (PET-MAD or PET-OMat) where that lies near the starting structure, and from the starting structure too where the guess goes far. A few collinear magnetic orders are tried wherever a moment survives, and the relaxation keeps the starting symmetry unless such an order lowers it. All this is at 0 K, for perfectly ordered crystals, without zero-point energy, spin–orbit coupling, a Hubbard U or long-range dispersion forces. Here r²SCAN relaxes each crystal first and searches its magnetic orders. PBE0 then relaxes it again on a coarser k-mesh, and its energy is corrected to the usual mesh by the change that r²SCAN shows between the two. In HSE06, where we tested it, that leaves an error of about 2 meV per atom in an insulator, and up to 20 in a metal. Where both functionals give a crystal no moments and a gap of over 0.15 eV, and r²SCAN shows that the coarser mesh displaces its structure, that is corrected in the same way.", "caveats": ["The hcp Co that was compared keeps the crystal's symmetry. In our tests in HSE06, a state of its d orbitals with lower symmetry lay up to 0.11 eV per atom below that, though still above fcc Co."]}, "notes": ["The hcp Co that was compared keeps the crystal's symmetry. In our tests in HSE06, a state of its d orbitals with lower symmetry lay up to 0.11 eV per atom below that, though still above fcc Co."], "values": {"volume_Å3_per_atom": 15.23, "density_g_per_cm3": 4.95, "formation_energy_eV_per_atom": -3.305, "band_gap_eV": 5.97, "least_direct_gap_eV": 5.97, "magnetic_order": "antiferromagnetic", "net_spin_moment_μB_per_formula_unit": 0.0, "largest_atomic_spin_moment_μB": 2.63}, "structure": {"cell": {"a": 4.181, "b": 14.794, "c": 5.91}, "sites": [["Ba", "4a", 0, 0.1493, 0], ["Co", "4a", 0, 0.4143, 0.0473], ["F", "4a", 0, 0.079, 0.5607], ["F", "4a", 0, 0.3007, 0.2383], ["F", "4a", 0, 0.3381, 0.7682], ["F", "4a", 0, 0.4695, 0.3702]], "relaxed_in": "PBE0", "starting_structure": "a measured one from the Crystallography Open Database", "before_relaxation": {"space_group": "Cmc2_1", "cell": {"a": 4.217, "b": 14.657, "c": 5.866}, "sites": [["Ba", "4a", 0, 0.1476, 0], ["Co", "4a", 0, 0.4129, 0.0395], ["F", "4a", 0, 0.0796, 0.5461], ["F", "4a", 0, 0.3004, 0.2392], ["F", "4a", 0, 0.3332, 0.7642], ["F", "4a", 0, 0.4716, 0.3604]]}}, "measured": ["Measured at an unlisted temperature: a = 4.217 Å, b = 14.657 Å and c = 5.866 Å (Kim et al., Journal of the American Chemical Society, 2010; COD 4103704). The relaxed volume is 0.8% larger. In the measured cell, the relaxed fractional coordinates put every atom within 0.08 Å of its measured place."], "notes_on_the_results": {"notes": ["Relaxed BaCoF₄: space group Cmc2_1, 12 atoms in the primitive cell, 15.23 Å³ per atom, 4.95 g/cm³", "Neighbours: Ba has 11 F at 2.63 to 3.47 Å [2 more F at 4.03 Å]. Co has 6 F at 2.00 to 2.09 Å [CoF₆ octahedron, angles 79 to 98°]. F1 has 2 Co at 2.09 Å (173° apart) and 3 Ba (1 at 2.80, 1 at 3.40 and 1 at 3.47 Å). F2 has 1 Co at 2.02 Å and 3 Ba (1 at 2.65 and 2 at 2.70 Å). F3 has 1 Co at 2.00 Å and 3 Ba (2 at 2.63 and 1 at 3.11 Å). F4 has 2 Co at 2.01 and 2.08 Å (144° apart) and 2 Ba at 2.84 Å. The shortest Ba–Co distance is 3.52 Å and Co–Co 3.89 Å.", "Formation energy: −3.305 eV per atom, from bcc Ba (space group Im-3m), ferromagnetic fcc Co (space group Fm-3m; PBE0 puts this form 130 meV per atom lower than hcp Co) and F₂ molecules.", "Magnetism: antiferromagnetic, with no net moment. Spins are opposed in all of the Co–Co pairs at 3.89 Å and in all at 4.18 Å. The spins form alternating (112) layers, 2.4 Å apart. The pairs that F bridges at over 140° are Co–F–Co at 3.89 Å (144°) and 4.18 Å (173°), all opposed. The moments within atomic spheres, whose radii are about 0.4 of each atom's shortest bond and so grow with it, are Co ±2.63, F2 ±0.03, F3 ±0.03 μB. r²SCAN searched the magnetic orders from nine collinear starts, and its best with opposed spins was then relaxed in PBE0, as were parallel spins. In PBE0 it lies 19.7 meV per Co below them. In r²SCAN itself, the best order with opposed spins lies 42 meV per Co below parallel spins.", "This order strains the crystal by up to 0.2% and shifts atoms by up to 0.01 Å, which is averaged out in the structure above.", "r²SCAN had relaxed the crystal to 14.83 Å³ per atom.", "Band gap (PBE0): 5.97 eV, direct. That is in the zone of the magnetic cell, which is twice as large as the crystal's primitive cell and folds its bands. On this structure r²SCAN's gap is 1.93 eV, and direct."]}, "run_times": {"this_calculation": ["r²SCAN single point, 15 runs: from 6 s (12 atoms, 36 k-points, light settings) to 81 s (24 atoms, 24 k-points, spin-polarised) on 4 vCPUs, summing to 5.0 min.", "r²SCAN single point, 4 runs (spin-polarised): from 6 s (24 atoms, 18 k-points, light settings) to 50 s (24 atoms, 120 k-points) on 16 vCPUs, summing to 2.1 min.", "r²SCAN relaxation (12 atoms, 48 k-points, spin-polarised, 6 steps): 24 s on 4 vCPUs (Intel Xeon).", "r²SCAN relaxation (24 atoms, 24 k-points, spin-polarised, 8 steps): 24 s on 16 vCPUs (AMD EPYC).", "PBE0 single point, 2 runs (spin-polarised): 38 s (12 atoms, 48 k-points) and 3.1 min (24 atoms, 24 k-points) on 16 vCPUs.", "PBEsol+U single point, 4 runs (spin-polarised): from 10 s to 17 s (both of those: 12 atoms, 36 k-points) on 4 vCPUs (Intel Xeon), summing to 52 s.", "PBEsol+U search for the lowest filling of the orbitals, 2 runs (spin-polarised, light settings): 2.2 min (24 atoms, 8 k-points) and 3.9 min (12 atoms, 36 k-points) on 4 vCPUs (Intel Xeon).", "PBE0 single point, 2 runs (spin-polarised): 4.2 min (12 atoms, 48 k-points) and 5.6 min (24 atoms, 24 k-points) on 16 vCPUs.", "PBE0 relaxation (24 atoms, 24 k-points, spin-polarised, 6 steps): 5.2 min on 16 vCPUs (AMD EPYC).", "PBE0 relaxation (12 atoms, 48 k-points, spin-polarised, 8 steps): 26 min on 16 vCPUs (Intel Xeon).", "r²SCAN single point with band energies, 2 runs (24 atoms, 120 k-points, spin-polarised): 60 s (bands at 30 k-points) and 2.4 min (bands at 85 k-points) on 16 vCPUs.", "PBE0 single point with band energies (24 atoms, 24 k-points, bands at 1 k-point, spin-polarised): 3.6 min on 16 vCPUs (AMD EPYC).", "Together these used 15 vCPU-hours."]}}